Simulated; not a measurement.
{"formula": "RbBeCl3", "space_group": "C2/m", "property": "Bader charges", "method": {"name": "r²SCAN+rVV10, with Bader's analysis of the density", "program": "our DFT code", "known_error": "In our tests on over 100 crystals, our DFT code's and VASP's mean charges of an element differed by 0.01 e in the median, and by about 0.3 e at most, in perchlorates, where our DFT code's match a calculation with all the electrons."}, "notes": ["A Bader charge is not an oxidation state: in a salt it's usually smaller, and in an alloy it also counts how the atoms share the space.", "Our own script averages the atoms' charges, and gives any maximum of the density on a bond between two like atoms of a non-metal or metalloid to those atoms.", "The remaining notes are on the crystal's structure and ground state.", "The gap of a halide in r²SCAN+rVV10 is typically 25 to 35% too narrow, by our tests."], "structure": {"cell": {"a": 10.806, "b": 8.805, "c": 5.244, "beta": 91.04}, "sites": [["Rb", "4i", 0.1772, 0, 0.7249], ["Be", "4g", 0, 0.3435, 0], ["Cl", "4i", 0.3981, 0, 0.2066], ["Cl", "8j", 0.1088, 0.2191, 0.2242]], "relaxed_in": "r²SCAN+rVV10", "starting_structure": "a calculated one from the Open Quantum Materials Database"}, "values": {"mean_charges_e": {"Rb": 0.88, "Be": 1.72, "Cl": -0.87}, "mean_basin_volumes_Å3": {"Rb": 27.2, "Be": 1.8, "Cl": 31.9}}, "ground_state": {"method": "r²SCAN+rVV10", "program": "our DFT code", "energy_above_hull_meV_per_atom": 0, "magnetic_order": "none"}, "run_times": {"this_property": ["Our DFT code, r²SCAN+rVV10 single point with Bader charges (10 atoms, 147 k-points): 24 s on 4 vCPUs (Intel Xeon)."]}}